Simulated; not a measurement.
{"formula": "AgMgHg2F8", "space_group": "P-1", "property": "magnetic ground state among collinear orders", "method": {"name": "r²SCAN", "program": "dft", "known_error": "On insulators without a U in our tests, it told rightly whether a magnet has a net moment or is an antiferromagnet in 124 of 135, missed measured ordered moments by 0.4 μB on average, and gave an order to 9 of 22 that really have none. Its competing phases and elements may have used any of our builds. Put on one zero, their energies agreed within 0.13 meV per atom in nine of ten, but about one magnetic run in fifty ended in another state."}, "notes": ["The moments are spins alone, and a site's is that within a sphere whose radius is about 0.4 of its atom's shortest bond.", "A label such as F2 counts that element's sites, in the structure's order.", "The values with spin–orbit coupling rest on a further run, with no atom moved and the spins started along c. All the others leave it out."], "caution": "Some of these results are doubtful; see the notes after them.", "values": {"magnetic_order": "antiferromagnetic", "kind_of_order_is_decided_in_this_method": true, "net_moment_μB_per_formula_unit": 0.0, "site_moments_μB": {"Ag": [0.57, -0.57], "F2": [0.09, -0.09], "F4": [0.09, -0.09]}, "with_spin_orbit": {"sizes_of_spin_moments_μB": {"Ag": 0.56}}, "without_it_on_the_same_k_points": {"sizes_of_spin_moments_μB": {"Ag": 0.57}}, "list_of_orders": [{"order": "the ground state's order (spins opposed in all of the Ag–Ag pairs at 4.39 Å, none at 5.24 Å and none at 7.16 Å)", "energy_meV_per_magnetic_atom": -3.1}, {"order": "spins opposed in all of the Ag–Ag pairs at 4.39 Å, none at 5.24 Å and all at 7.16 Å", "energy_meV_per_magnetic_atom": -3.1}, {"order": "spins opposed in none of the Ag–Ag pairs at 4.39 Å, all at 5.24 Å and none at 7.16 Å", "energy_meV_per_magnetic_atom": -2.9}, {"order": "spins opposed in none of the Ag–Ag pairs at 4.39 Å, all at 5.24 Å and all at 7.16 Å", "energy_meV_per_magnetic_atom": -2.9}, {"order": "parallel spins", "energy_meV_per_magnetic_atom": 0}]}, "structure": {"cell": {"a": 4.387, "b": 5.245, "c": 7.161, "alpha": 86.29, "beta": 90.42, "gamma": 87.23}, "sites": [["Ag", "1a", 0, 0, 0], ["Mg", "1b", 0, 0, 0.5], ["Hg", "2i", 0.4293, 0.5227, 0.736], ["F", "2i", 0.0996, 0.2801, 0.3006], ["F", "2i", 0.1399, 0.1602, 0.7387], ["F", "2i", 0.3655, 0.7738, 0.4709], ["F", "2i", 0.3765, 0.7398, 0.0088]], "relaxed_in": "r²SCAN", "starting_structure": "a calculated one from the Alexandria database"}, "ground_state": {"method": "r²SCAN", "program": "dft", "energy_above_hull_meV_per_atom": 57}, "notes_on_the_results": {"notes": ["By their coarse meshes of k-points, the list's energies can be several meV off.", "Spins are opposed in all of the Ag–Ag pairs at 4.39 Å and in none at 5.24 Å. The spins form alternating (100) layers, 4.4 Å apart.", "This is the lowest state found from 13 collinear starts. The list's distances and energies, per Ag, are from rougher runs with fewer k-points, on the structure relaxed from parallel spins. With the full k-points, and relaxed only where that promised a gain, this state lies 3.1 meV per Ag below parallel spins. Relaxing this order promised next to no gain, so its structure is the one to which the parallel start relaxed. The list leaves out further states, from −0.1 up.", "Without a U, the gap in r²SCAN of a compound with moments on an open d shell can be several times too narrow."]}}